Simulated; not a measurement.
{"formula": "CaAgNiF6", "space_group": "C2/c", "property": "effective masses", "method": {"name": "r²SCAN+U without spin–orbit coupling or phonons, as the bare bands' conductivity masses, averaged over each edge's carriers at 300 K", "program": "The DFT code and BoltzTraP2 26.3.1", "known_error": "We have no test on magnets, whose masses depend strongly on the functional and the U."}, "notes": ["A carrier's mass is the harmonic mean over directions.", "The distance to the next band is the least at one k-point, among the states within 0.1 eV of the edge.", "A density-of-states mass is that of one band with both spins which would hold as many carriers.", "The moments are held in their order, which a real crystal may have lost at 300 K. Another order, even of nearly the same energy, can halve or double a heavy mass.", "These masses can depend strongly on the U, and with the same U two codes differed by a quarter in one of our tests. Real carriers in such a crystal may hop as small polarons, which are left out.", "Coordinates of k are in the reciprocal axes of the conventional cell.", "The remaining notes are on the crystal's structure and ground state.", "r²SCAN+U can choose the wrong magnetic order, or give one to a crystal that really has none."], "caution": "Some of these results are doubtful; see the notes after them.", "values": {"electron_mass_mₑ": 2.8, "electron_masses_by_direction_mₑ": {"at 27° from [101]": 1.2, "at 2° from [10−1]": 4.4, "along b": 30}, "electron_density_of_states_mass_mₑ": 4.5, "effective_density_of_conduction_states_at_300_K_per_cm3": 2.4e+20, "conduction_bottom_at": "near k = (0.37, 0, 0.24)", "distance_to_the_next_conduction_band_of_its_spin_eV": 0.08, "distance_to_the_conduction_bottom_of_the_other_spin_eV": 3.98, "hole_mass_mₑ": 2.8, "hole_masses_by_direction_mₑ": {"along b": 2.5, "at 12° from the normal to the ab plane": 2.6, "at 12° from a": 3.5}, "hole_density_of_states_mass_mₑ": 2.6, "effective_density_of_valence_states_at_300_K_per_cm3": 1.1e+20, "valence_top_at": "near k = (0.32, 0.01, −0.34)", "distance_to_the_next_valence_band_of_its_spin_eV": 0.13, "distance_to_the_valence_top_of_the_other_spin_eV": 0.49}, "structure": {"cell": {"a": 5.398, "b": 9.879, "c": 9.165, "beta": 90.78}, "sites": [["Ag", "4a", 0, 0, 0], ["Ca", "4e", 0, 0.3215, 0.25], ["Ni", "4e", 0, 0.6514, 0.25], ["F", "8f", 0.1501, 0.2041, 0.8669], ["F", "8f", 0.1659, 0.4955, 0.8673], ["F", "8f", 0.1915, 0.1467, 0.3724]], "relaxed_in": "r²SCAN+U (U = 2.4 eV on Ni)", "starting_structure": "a calculated one from the Alexandria database"}, "ground_state": {"method": "r²SCAN+U", "program": "dft", "energy_above_hull_meV_per_atom": 90, "magnetic_order": "ferrimagnetic", "kind_of_order_is_decided_in_this_method": false}, "notes_on_the_results": {"notes": ["The gap of these bands, 0.43 eV, is well under HSE06's, 1.88, but HSE06 can overstate the gaps of such compounds, so either may be the nearer.", "The real crystal may be a metal, without these band edges.", "The remaining notes are on the crystal's structure and ground state.", "The crystal's relaxation began in space group P-31c with 18 atoms in the primitive cell, and didn't keep that symmetry.", "The magnetic order is undecided, since the lowest states are too close to rank with confidence.", "The gap depends on the order: in r²SCAN+U and on the same k-points, another state, with opposed spins and no net moment, has a gap that is 0.25 eV wider.", "The crystal has moments on Ag, which has no U, and in our tests on such compounds the gap in r²SCAN+U was typically a third of HSE06's."]}, "run_times": {"this_property": ["r²SCAN+U single point with band energies, 6 runs (18 atoms, 160 k-points, spin-polarised): from 16 s (bands at 2 k-points) to 62 s (bands at 320 k-points) on 16 vCPUs (AMD EPYC), summing to 4.2 min.", "BoltzTraP2, band interpolation and Boltzmann transport (18 atoms, 5 bands, 523 irreducible k-points): 9 s on 4 vCPUs (AMD EPYC).", "Together these used 69 vCPU-minutes."]}}